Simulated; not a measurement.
{"formula": "CoSnAs", "space_group": "P2_1/c", "property": "optical response and colour of a metal", "method": {"name": "r²SCAN", "program": "dft", "known_error": "In our tests on 21 metals, its reflectance near 633 nm missed the measured one by 4 percentage points in the median, but by 19 to 28 in copper, TiN and AuAl₂, and in an earlier test by 38 in VN."}, "notes": ["The spectrum is that of independent particles, without local fields or spin–orbit coupling. The free electrons' damping isn't calculated, but taken as 0.1 eV. The transitions between bands are smeared by 0.1 eV, and their lifetimes, which would smooth peaks and dips, are left out.", "A reflectance is a flat surface's at normal incidence, and the colour is that of its mirror reflection in daylight. They and ε are means over polarisations. The film is free-standing and has that mean ε, and the sunlight is AM1.5G. The sphere is far smaller than the wavelength, and a value for a range is a mean over photon energy. The dip is the lowest clear local minimum from 390 to 750 nm, and its place is only rough.", "The lowest plasmon is taken as the first energy at which ε₁ rises through zero with an ε₂ under 2, or under 5 if that zero is sharp. The strongest peak of energy loss can lie far higher. Over 8 eV ε₁ often grazes zero, so the plasmon can be many eV wide, and another zero could have counted. Its energy hasn't been tested against measurement.", "The remaining notes are on the crystal's structure and ground state.", "r²SCAN puts the magnetic metals Cr, Fe and Co too low in energy beside many of their compounds, so one that has been made can seem unstable, most of all where that element is among its competing phases. r²SCAN puts grey tin, the reference for Sn, about 0.1 eV per atom too far below white tin, the metal (against the real difference in Mehl et al., arXiv:2010.07168). So a metal's formation energy can be about 0.1 eV too high for each Sn atom, as our fit to measured intermetallics also finds, with a wide scatter. That changes its energy above the hull only where elemental Sn is a competing phase."], "values": {"unscreened_plasma_energy_of_free_electrons_eV": 3.22, "least_unscreened_plasma_energy_over_polarisations_eV": 2.4, "polarisation_of_plasmon_and_onset": "in the direction in which the crystal conducts best", "lowest_plasmon_eV": 17.47, "interband_onset_eV": null, "reflectance_percent": {"450 nm": 56, "550 nm": 54, "633 nm": 56, "650 nm": 56}, "permittivity_at_633_nm": {"ε1": 7.9, "ε2": 28}, "dip_in_reflectance": {"wavelength_nm": 510, "reflectance_percent": 52}, "interband_ε2": {"0.5 eV": 63, "0.75 eV": 44, "1 eV": 27, "1.25 eV": 22, "1.5 eV": 21, "2 eV": 27, "3 eV": 25, "5 eV": 9.2}, "colour_CIELAB": {"L*": 79, "a*": 3, "b*": -1, "C*": 3}, "sunlight_absorbed_by_an_opaque_piece_percent": 44, "daylight_through_a_10_nm_film_percent": 18, "width_of_hyperbolic_range_eV": 0.0, "absorption_of_a_small_sphere_in_water_um2_per_um3": {"400 to 700 nm": 9.4, "700 to 1350 nm": 4.5}, "mean_interband_ε2_from_800_to_2500_nm": 33}, "structure": {"cell": {"a": 6.232, "b": 6.046, "c": 6.27, "beta": 114.78}, "sites": [["Co", "4e", 0.1979, 0.022, 0.1983], ["Sn", "4e", 0.3578, 0.6408, 0.1224], ["As", "4e", 0.1462, 0.1409, 0.8378]], "relaxed_in": "r²SCAN", "starting_structure": "a calculated one from the Alexandria database"}, "ground_state": {"method": "r²SCAN", "program": "dft", "energy_above_hull_meV_per_atom": 66, "magnetic_order": "none"}, "notes_on_the_results": {"notes": ["The free electrons' plasma energy is 3.22 eV (3.7 along b, 3.5 at 30° from a and 2.4 at 54° from c). The plasmon is given for light polarised in the direction in which the crystal conducts best. That polarisation's ε₁ first rises through zero at 1.24 eV, but with an ε₂ of 24 that is too damped to count as a plasmon. The lowest zero that is sharp, or has little loss, is the plasmon at 17.47 eV.", "Up to 8 eV, the mean ε₂ of the transitions between bands has a local peak of 28 at 1.9 eV. For light polarised in the direction in which the crystal conducts best, the ε₂ of the transitions between bands is already over 1 at 0.3 eV, the lowest energy that is looked at, so no onset is given. A clear window, in which it stays under 1 just above the plasmon, is looked for only where the plasmon lies under 5 eV.", "At 633 nm, by axis, ε is −2.7 + 31i along b, 11 + 24i at 15° from c and 15 + 28i at 40° from a. Depending on the polarisation, the reflectance runs from 52 to 62%, a contrast of 10 points.", "The absorption of a small sphere of it in water has no strong, clear peak between 0.5 and 5 eV, but rises to 57 μm² per μm³ by 5 eV. The sphere's plasmon needs ε₁ near −3.5 and a small ε₂.", "From 0.36 eV to 1.23 eV, ε₁ is negative for one polarisation and positive for another, and that is the widest of several such stretches. But to count as hyperbolic it has to be larger in size than ε₂ in both, and no such range is 0.05 eV wide. Within that stretch it comes nearest at 0.92 eV, where ε is −20 + 36i along b and 14 + 25i at 55° from a."]}, "run_times": {"this_property": ["r²SCAN single point with independent-particle optics (12 atoms, 288 k-points, 178 bands, k·p interpolation between the k-points): 84 s on 16 vCPUs (AMD EPYC)."]}}